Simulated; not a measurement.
{"formula": "SrCa2ZnF8", "space_group": "P2/m", "property": "spin–orbit splittings at the band edges", "method": {"name": "r²SCAN with spin–orbit coupling", "program": "our DFT code", "known_error": "In our tests on 11 semiconductors with no atom heavier than tellurium, r²SCAN's split-off energies were typically 5% under the measured ones (in Carrier and Wei, arXiv:cond-mat/0403409), while its gaps are usually too narrow, and its spin splittings have had only one test against measurement (Sakano et al., arXiv:1205.3005)."}, "notes": ["The bands, and so the gap, were made self-consistent with spin–orbit coupling, with no atom moved.", "The crystal has an inversion, which with time reversal keeps every level twofold, so no band's spins are split.", "Coordinates of k are in the reciprocal axes of the conventional cell.", "The remaining notes are on the crystal's structure and ground state.", "The gap of a halide in r²SCAN is typically 25 to 35% too narrow, by our tests."], "structure": {"cell": {"a": 3.96, "b": 7.546, "c": 5.394, "beta": 94.49}, "sites": [["Sr", "1a", 0, 0, 0], ["Ca", "2l", 0.5, 0.2639, 0.5], ["Zn", "1b", 0, 0.5, 0], ["F", "2m", 0.4885, 0, 0.7345], ["F", "2n", 0.4381, 0.5, 0.2313], ["F", "4o", 0.0345, 0.2755, 0.753]], "relaxed_in": "r²SCAN", "starting_structure": "a calculated one from the Alexandria database"}, "values": {"r²SCAN_gap_without_the_coupling_eV": 6.15, "r²SCAN_gap_with_the_coupling_eV": 6.15, "valence_top_at": "near k = (0.33, 0.5, −0.46)", "conduction_bottom_at": "Γ", "valence_spin_splitting_meV": 0, "valence_spin_splitting_coefficient_α_eV_Å": 0, "conduction_spin_splitting_meV": 0, "conduction_spin_splitting_coefficient_α_eV_Å": 0}, "ground_state": {"method": "r²SCAN", "program": "our DFT code", "energy_above_hull_meV_per_atom": 68, "magnetic_order": "none"}, "repeats": [{"of": "a study of the band edges with spin–orbit coupling", "report": ["VASP calculated the crystal again in r²SCAN with spin–orbit coupling, self-consistently and with no atom moved. VASP's levels were taken at the k-points of our DFT code's edges. The bands without the coupling are our DFT code's.", "Band gap with the coupling: 6.14 eV, indirect, from a point near k = (0.33, 0.5, −0.46) to Γ. At the conduction edge's k-point the direct gap is only 79 meV wider. Here k is in the reciprocal axes of the conventional cell.", "Without the coupling, neither edge is a threefold level that lies clear of the other bands, so no split-off energy is given.", "The crystal has an inversion, which with time reversal keeps every level twofold, so no band's spins are split."]}], "notes_on_the_results": {"notes": ["Without the coupling, neither edge is a threefold level that lies clear of the other bands, so no split-off energy is given."]}, "run_times": {"this_property": ["Our DFT code, r²SCAN+SOC single point with band energies (12 atoms, 60 k-points, with a search for the band edges over many further k-points): 8 s on 16 vCPUs (AMD EPYC)."]}}